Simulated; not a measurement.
{"formula": "Mn2CrO4", "space_group": "P-1", "property": "orbital make-up of the electronic states", "method": {"name": "r²SCAN+U (U = 1.7 eV on Mn and 1 eV on Cr), with Löwdin's projections of the states", "program": "our DFT code", "known_error": "In our tests on eleven compounds of Cr to Ni, VASP's U, which acts on other orbitals than our DFT code's, gave the d states 1 to 9 points more of the valence edge, in one made the lowest empty state another band's, and moved the d states' centre up by up to 0.4 eV and the anion's p down by up to 0.6 in the five where those were compared, while another choice of orbitals often changes a share by 10 to 60% of itself."}, "notes": ["Our DFT code projects the states on free atoms' orbitals, made orthogonal by Löwdin's method, and our own script averages over energy, so counts and shares are approximate.", "A shell's centre is the mean energy of the middle 80% of its filled states, over all its element's atoms, and its marks are the means around their 10% and 90% points. Its count includes its share of the bonds, so a formally empty shell has one too.", "What a shell has below the lowest energy that is counted, as in the 2s bands of N, O and F, is left out, so its count can be short.", "Energies are from the valence-band top, and states are counted down to −12 eV. A shell may have gaps between its marks, so its centre is a mean and needn't be a level. Weight in a distant band can pull a mark far out, and the centre too.", "The U lowers the filled states of the shell that it acts on and raises the empty ones, so these figures depend on its size.", "The shares of the highest filled and the lowest empty state are means over any states that are degenerate with them. Those within 0.3 eV can differ, since a flatter band nearby can outweigh that state.", "The rest of the states lies in shells that aren't named, such as most elements' outer s, or in no orbital, as between the atoms. Most metals' empty p shells aren't projected on, so their neighbours' counts and shares take in part of that weight.", "The remaining notes are on the crystal's structure and ground state.", "In our tests on oxides, the gap in r²SCAN with a U missed measured ones by 0.5 eV on average, and was about as often too wide as too narrow.", "r²SCAN+U can choose the wrong magnetic order, or give one to a crystal that really has none."], "caution": "The crystal's structure or ground state is in some doubt; see the notes after the results.", "values": {"filled_shells": {"Mn 3d": {"electrons_per_atom": 5.0, "centre_eV": -3.39, "lower_mark_eV": -6.0, "upper_mark_eV": -1.0}, "Cr 3d": {"electrons_per_atom": 4.1, "centre_eV": -2.72, "lower_mark_eV": -6.0, "upper_mark_eV": -0.8}, "O 2p": {"electrons_per_atom": 5.1, "centre_eV": -4.22, "lower_mark_eV": -6.2, "upper_mark_eV": -1.6}}, "shares_within_0.3_eV_of_the_valence_band_top_percent": {"O 2p": 50, "Mn 3d": 41, "Cr 3d": 6, "the rest": 3}, "shares_within_0.3_eV_of_the_conduction_band_bottom_percent": {"Mn 3d": 54, "O 2p": 34, "Cr 3d": 3, "the rest": 9}, "shares_of_the_highest_filled_state_percent": {"O 2p": 53, "Mn 3d": 40, "Cr 3d": 4, "the rest": 3}, "shares_of_the_lowest_empty_state_percent": {"Mn 3d": 54, "O 2p": 29, "Cr 3d": 4, "the rest": 14}}, "structure": {"cell": {"a": 5.924, "b": 5.931, "c": 10.344, "alpha": 76.05, "beta": 75.25, "gamma": 61.91}, "sites": [["Mn", "1a", 0, 0, 0], ["Mn", "1b", 0, 0, 0.5], ["Mn", "2i", 0.0625, 0.567, 0.3097], ["Mn", "2i", 0.2686, 0.7326, 0.7498], ["Mn", "2i", 0.4235, 0.9455, 0.1903], ["Cr", "1c", 0, 0.5, 0], ["Cr", "1e", 0.5, 0.5, 0], ["Cr", "1f", 0.5, 0, 0.5], ["Cr", "1h", 0.5, 0.5, 0.5], ["O", "2i", 0.0775, 0.1573, 0.1183], ["O", "2i", 0.1341, 0.6492, 0.102], ["O", "2i", 0.1463, 0.0996, 0.6103], ["O", "2i", 0.1634, 0.6228, 0.6267], ["O", "2i", 0.354, 0.3842, 0.8919], ["O", "2i", 0.361, 0.8572, 0.3974], ["O", "2i", 0.3861, 0.8307, 0.8725], ["O", "2i", 0.4022, 0.3447, 0.3847]], "relaxed_in": "r²SCAN+U (U = 1.7 eV on Mn and 1 eV on Cr)", "starting_structure": "a calculated one from the Materials Project"}, "ground_state": {"method": "r²SCAN+U", "program": "our DFT code", "energy_above_hull_meV_per_atom": 12, "magnetic_order": "ferrimagnetic"}, "notes_on_the_results": {"notes": ["The remaining notes are on the crystal's structure and ground state.", "Its opposed Mn and Cr moments are equal, as in an antiferromagnet, and it counts as ferrimagnetic only because no symmetry relates their sites.", "The electrons with a U may settle in several states, and this is the lowest that a search found in this cell."]}, "run_times": {"this_property": ["Our DFT code, r²SCAN+U single point with density of states (28 atoms, 75 k-points, 726-point k-mesh for the density of states, spin-polarised): 3.3 min on 16 vCPUs (AMD EPYC)."]}}